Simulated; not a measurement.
{"series": "Selective deposition: Ru(EtCp)₂ [bis(ethylcyclopentadienyl)ruthenium] on a layer of each inhibitor on amorphous HfO₂ with 6.7 F per nm²", "what_changes": "the inhibitor", "about": "These values are gathered from the members' own records, and the series may have further members that aren't given here. A pair of members is compared in the methods that have both. The methods disagree on it if two put it in opposite orders, each by more than any stated margin, and it's otherwise too close to tell if one is within that margin. Signs are counted likewise. A percentage is null where the mean size is within the margin. Agreement between methods doesn't show that they're right.", "quantities": [{"quantity": "the whole precursor's adsorption energy on the full layer, in eV", "methods_and_checks": ["Plane-wave PAW DFT on slabs in the DFT code. Learned potentials proposed the structures, r²SCAN+rVV10 converged them, and any other method is a single point on those. Energies have no zero-point terms. Each member has the fastest of its searched reactions, by transition-state theory at 250 °C and 10 Pa, so the sort can change along the series. A product can fall back until its by-product leaves, or until a further step uses it up, which is assumed to take a second. An H atom that splits off an arriving molecule on a metal is assumed not to return. The layer is one packing in a small periodic cell, on an ideal slab, and a missing molecule repeats in every cell. A real layer has a range of gaps, and boundaries and dirt, and can spread aside to make room. A co-reactant can also change it, as by hydrolysing a silane's remaining ligands. So these numbers don't say whether a real film grows. No barrier in a layer has been checked against a measurement. Forty cases on layers were searched again, from another seed and with twice the effort. In r²SCAN+rVV10, 76 bound states moved by 0.06 eV on average (5% of the binding), and three were lower by 0.2 to 0.9 eV. 126 reactions' tops moved by 0.15 eV (13% of their mean distance from the gas's level): 12 were lower by 0.2 to 1.3 eV, and 14 higher by 0.2 to 1.0. So the fastest rate at 250 °C moved over a hundredfold on 17 of 75 faces. Both searches share their potentials and their rules for sites, and can miss the same path. These are calculated steps on ideal slabs, and no forecast of whether or where a film grows, even where the methods agree. A rule that we built on such steps called 22 of 50 published cases of selective deposition rightly (44%), where always saying “no selectivity” gets 25."], "members": [{"member": "aniline", "r²SCAN+rVV10": -0.85, "rev-vdW-DF2": -0.75, "optB88-vdW": -1.08, "HSE06-D3(BJ)": -0.89}]}, {"quantity": "the energy of the fastest reaction's top on the full layer, from the reactants, in eV", "methods_and_checks": ["Plane-wave PAW DFT on slabs in the DFT code. Learned potentials proposed the structures, r²SCAN+rVV10 converged them, and any other method is a single point on those. Energies have no zero-point terms. Each member has the fastest of its searched reactions, by transition-state theory at 250 °C and 10 Pa, so the sort can change along the series. A product can fall back until its by-product leaves, or until a further step uses it up, which is assumed to take a second. An H atom that splits off an arriving molecule on a metal is assumed not to return. The layer is one packing in a small periodic cell, on an ideal slab, and a missing molecule repeats in every cell. A real layer has a range of gaps, and boundaries and dirt, and can spread aside to make room. A co-reactant can also change it, as by hydrolysing a silane's remaining ligands. So these numbers don't say whether a real film grows. No barrier in a layer has been checked against a measurement. Forty cases on layers were searched again, from another seed and with twice the effort. In r²SCAN+rVV10, 76 bound states moved by 0.06 eV on average (5% of the binding), and three were lower by 0.2 to 0.9 eV. 126 reactions' tops moved by 0.15 eV (13% of their mean distance from the gas's level): 12 were lower by 0.2 to 1.3 eV, and 14 higher by 0.2 to 1.0. So the fastest rate at 250 °C moved over a hundredfold on 17 of 75 faces. Both searches share their potentials and their rules for sites, and can miss the same path. These are calculated steps on ideal slabs, and no forecast of whether or where a film grows, even where the methods agree. A rule that we built on such steps called 22 of 50 published cases of selective deposition rightly (44%), where always saying “no selectivity” gets 25."], "members": [{"member": "aniline", "note": "[C₆H₆N]H* + Ru(EtCp)₂ → [C₆H₆N]Ru(EtCp)* + EtCpH, where the inhibitor's group is in square brackets. Somewhere on its path other bonds changed too, or an inhibitor was pushed up.", "r²SCAN+rVV10": 3.62, "rev-vdW-DF2": 3.57, "optB88-vdW": 3.13, "HSE06-D3(BJ)": 3.9}]}, {"quantity": "the whole precursor's adsorption energy on the layer with one molecule missing, in eV", "methods_and_checks": ["Plane-wave PAW DFT on slabs in the DFT code. Learned potentials proposed the structures, r²SCAN+rVV10 converged them, and any other method is a single point on those. Energies have no zero-point terms. Each member has the fastest of its searched reactions, by transition-state theory at 250 °C and 10 Pa, so the sort can change along the series. A product can fall back until its by-product leaves, or until a further step uses it up, which is assumed to take a second. An H atom that splits off an arriving molecule on a metal is assumed not to return. The layer is one packing in a small periodic cell, on an ideal slab, and a missing molecule repeats in every cell. A real layer has a range of gaps, and boundaries and dirt, and can spread aside to make room. A co-reactant can also change it, as by hydrolysing a silane's remaining ligands. So these numbers don't say whether a real film grows. No barrier in a layer has been checked against a measurement. Forty cases on layers were searched again, from another seed and with twice the effort. In r²SCAN+rVV10, 76 bound states moved by 0.06 eV on average (5% of the binding), and three were lower by 0.2 to 0.9 eV. 126 reactions' tops moved by 0.15 eV (13% of their mean distance from the gas's level): 12 were lower by 0.2 to 1.3 eV, and 14 higher by 0.2 to 1.0. So the fastest rate at 250 °C moved over a hundredfold on 17 of 75 faces. Both searches share their potentials and their rules for sites, and can miss the same path. These are calculated steps on ideal slabs, and no forecast of whether or where a film grows, even where the methods agree. A rule that we built on such steps called 22 of 50 published cases of selective deposition rightly (44%), where always saying “no selectivity” gets 25."], "members": [{"member": "aniline", "r²SCAN+rVV10": -1.1, "rev-vdW-DF2": -0.97, "optB88-vdW": -1.37, "HSE06-D3(BJ)": -1.23, "ωB97M-V": -1.23}]}, {"quantity": "the energy of the fastest reaction's top on the layer with one molecule missing, from the reactants, in eV", "methods_and_checks": ["Plane-wave PAW DFT on slabs in the DFT code. Learned potentials proposed the structures, r²SCAN+rVV10 converged them, and any other method is a single point on those. Energies have no zero-point terms. Each member has the fastest of its searched reactions, by transition-state theory at 250 °C and 10 Pa, so the sort can change along the series. A product can fall back until its by-product leaves, or until a further step uses it up, which is assumed to take a second. An H atom that splits off an arriving molecule on a metal is assumed not to return. The layer is one packing in a small periodic cell, on an ideal slab, and a missing molecule repeats in every cell. A real layer has a range of gaps, and boundaries and dirt, and can spread aside to make room. A co-reactant can also change it, as by hydrolysing a silane's remaining ligands. So these numbers don't say whether a real film grows. No barrier in a layer has been checked against a measurement. Forty cases on layers were searched again, from another seed and with twice the effort. In r²SCAN+rVV10, 76 bound states moved by 0.06 eV on average (5% of the binding), and three were lower by 0.2 to 0.9 eV. 126 reactions' tops moved by 0.15 eV (13% of their mean distance from the gas's level): 12 were lower by 0.2 to 1.3 eV, and 14 higher by 0.2 to 1.0. So the fastest rate at 250 °C moved over a hundredfold on 17 of 75 faces. Both searches share their potentials and their rules for sites, and can miss the same path. These are calculated steps on ideal slabs, and no forecast of whether or where a film grows, even where the methods agree. A rule that we built on such steps called 22 of 50 published cases of selective deposition rightly (44%), where always saying “no selectivity” gets 25."], "members": [{"member": "aniline", "note": "[C₆H₆N]H* + Ru(EtCp)₂ → [C₆H₆N]Ru(EtCp)* + EtCpH, where the inhibitor's group is in square brackets. Somewhere on its path other bonds changed too, or an inhibitor was pushed up.", "r²SCAN+rVV10": 2.07, "rev-vdW-DF2": 2.07, "optB88-vdW": 1.67, "HSE06-D3(BJ)": 2.22, "ωB97M-V": 2.42}]}]}